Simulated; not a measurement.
{"material": "amorphous Hf₅₀Ti₂₆Si₂₄ oxide", "family": "amorphous high-κ oxides", "design": {"base": "Hf", "second": "Si", "second_percent": 24, "third": "Ti", "third_percent": 26, "fourth": null, "fourth_percent": 0, "nitrogen": 0}, "nominal_atomic_percent": {"Hf": 16.67, "O": 66.67, "Si": 8.0, "Ti": 8.67}, "method": "One cell of this glass, which learned potentials quenched from the melt and DFT then relaxed. One cell's values scatter about the glass's. Springs kept the hot anions from pairing. So fast a quench leaves more disorder than a real glass has, and the composition may really crystallise or unmix. VASP then calculated the cells in r²SCAN+rVV10 at one k-point, without spin. A cell counts as relaxed if no force is over 0.15 eV/Å. A learned potential proposes how the ions follow a strain or a field, and directions in which it slides are pinned. That can leave one cell's modulus a fifth too high. The moduli are Voigt's averages, an upper bound. Neighbours are counted within 1.32 times the cation's usual distance to its three nearest anions, and their means are over the cations. The mean bond length averages each kind of bond's median. The formation energy is from the elements' crystals and molecules, whose runs had their own cutoff and k-meshes, with no correction. The electrons' responses are plain r²SCAN's. The spectrum is of independent electrons on a finer mesh, with the empty bands raised by HSE06's shift. Tauc's line is fitted where α is 30,000 to 200,000 per cm, and no gap is given where it ends well below the cells' lowest transitions. The index is at 633 nm, from ε∞ in a finite field, with that spectrum's dispersion.", "check_against_measurements": {"summary": "Against measurements on dense films and bulk glasses of oxides and oxynitrides, this method's mean error, and its root-mean-square error in a change, were: density 1% low and 5% (45 cases); Young's modulus 18% low and 21% (29 cases); index 1% high and 3% (34 cases); dielectric constant κ 3% low and 37% (76 cases); Tauc gap 13% low and 23% (31 cases, and 1 with no value). Over amorphous materials of all sorts, they were 1% high and 2% for 50 bond lengths, and 1% high and 13% for 53 coordination numbers. No formation energy or thermal conductivity was compared.", "properties": {"density": {"bar": "met", "least_change_taken_as_resolved": "12%"}, "Young's modulus": {"bar": "missed, with an error in a change of 21% (23% among films), against a bar of 11% and 64% for predicting no change", "least_change_taken_as_resolved": "26%"}, "refractive index": {"bar": "missed, with an error in a change of 4.1% among films, against a bar of 3.5% and 19% for predicting no change", "least_change_taken_as_resolved": "7%"}, "dielectric constant κ": {"bar": "missed, with an error in a change of 37% (45% among films), against a bar of 15% and 90% for predicting no change", "least_change_taken_as_resolved": "57%"}, "Tauc gap": {"bar": "missed, with an error in a change of 23%, against a bar of 9% and 39% for predicting no change", "least_change_taken_as_resolved": "26%"}, "mean bond length": {"bar": "missed, with an error in a change of 2.7% among films, against a bar of 2% and 22% for predicting no change", "least_change_taken_as_resolved": "4%"}, "mean coordination number": {"bar": "missed, with an error in a change of 13% (15% among films), against a bar of 10% and 69% for predicting no change", "least_change_taken_as_resolved": "17%"}}}, "atoms_in_the_cell": {"Hf": 17, "O": 68, "Si": 8, "Ti": 9}, "density_g_per_cm3": 6.424, "youngs_modulus_gpa": 122.813, "mean_coordination": 5.559, "mean_bond_length_angstrom": 1.999, "formation_energy_ev_per_atom": -3.395, "static_dielectric_constant": 16.337, "refractive_index": 2.052, "tauc_gap_ev": 4.019, "bulk_modulus_gpa": 116.865, "shear_modulus_gpa": 46.35, "electronic_dielectric_constant": 4.057, "hse06_gap_between_levels_at_gamma_ev": 3.726, "failures": [], "structure_from_the_learned_potential": {"cubic_cell_side_angstrom": 10.735, "positions_angstrom": {"Hf": [[6.855, 8.284, 8.216], [9.195, 0.75, 0.374], [2.939, 0.115, 7.235], [7.161, 4.581, 7.701], [7.549, 0.74, 4.127], [2.263, 7.949, 6.509], [1.789, 6.365, 0.198], [1.63, 3.735, 6.627], [4.144, 0.975, 2.96], [9.159, 6.323, 2.799], [10.247, 3.074, 3.247], [9.107, 4.114, 0.218], [10.442, 8.935, 8.501], [5.368, 8.899, 4.896], [9.621, 1.822, 7.988], [3.639, 2.612, 9.005], [4.803, 3.388, 5.517]], "O": [[3.586, 6.621, 9.948], [1.077, 6.713, 2.062], [6.204, 6.229, 8.477], [8.726, 8.906, 7.302], [3.869, 2.847, 1.841], [3.797, 2.044, 4.496], [0.029, 10.273, 0.943], [9.142, 2.413, 1.528], [2.311, 2.541, 10.451], [4.118, 9.938, 3.74], [6.341, 8.018, 6.457], [1.711, 9.413, 8.067], [3.787, 9.223, 6.346], [2.657, 4.443, 8.42], [9.158, 8.171, 1.702], [6.748, 9.222, 3.384], [0.731, 2.616, 5.086], [9.495, 2.38, 9.921], [1.332, 9.192, 2.922], [9.922, 0.049, 9.124], [4.653, 4.233, 10.19], [4.931, 9.899, 0.901], [9.023, 9.596, 4.703], [7.31, 0.08, 0.11], [8.65, 8.193, 9.698], [7.311, 3.855, 9.73], [9.805, 4.647, 2.024], [2.132, 7.305, 4.623], [1.172, 2.828, 2.166], [4.833, 6.44, 1.426], [8.71, 4.423, 6.431], [8.802, 2.197, 4.237], [7.408, 5.988, 3.519], [5.145, 3.867, 7.718], [3.134, 4.425, 5.692], [3.729, 0.371, 9.206], [8.571, 10.669, 2.335], [2.675, 8.363, 0.613], [6.157, 0.934, 2.649], [0.299, 4.879, 10.441], [6.214, 5.052, 5.782], [0.021, 0.562, 3.692], [2.207, 2.015, 7.567], [8.912, 6.901, 5.697], [5.1, 7.062, 4.283], [8.966, 5.392, 8.822], [2.696, 4.796, 1.142], [6.649, 10.485, 5.684], [4.622, 1.484, 7.08], [0.016, 3.483, 7.985], [5.212, 8.652, 9.46], [7.702, 2.226, 7.669], [6.718, 8.17, 0.787], [8.359, 6.074, 0.72], [10.18, 0.745, 6.403], [10.357, 7.774, 3.832], [10.144, 5.035, 4.302], [2.658, 0.578, 1.617], [6.305, 3.774, 1.315], [5.118, 4.558, 3.625], [0.393, 5.611, 6.68], [0.159, 8.419, 6.462], [3.472, 6.661, 7.295], [6.447, 10.421, 8.306], [0.612, 7.125, 9.228], [5.484, 1.908, 10.032], [1.821, 0.131, 5.574], [6.471, 2.159, 5.317]], "Si": [[0.517, 0.97, 5.209], [8.225, 7.662, 0.435], [9.71, 5.474, 5.794], [2.38, 3.15, 1.196], [6.03, 5.777, 4.335], [1.202, 7.622, 3.386], [6.004, 3.375, 10.515], [9.37, 8.462, 5.841]], "Ti": [[10.011, 9.686, 3.021], [1.796, 9.889, 1.267], [6.648, 9.926, 1.74], [4.607, 7.917, 0.34], [5.398, 10.645, 9.842], [6.389, 1.095, 6.898], [4.693, 4.637, 1.777], [10.679, 5.311, 8.653], [4.231, 5.6, 8.493]]}}, "structure_relaxed_by_dft": {"cubic_cell_side_angstrom": 10.729, "positions_angstrom": {"Hf": [[6.855, 8.278, 8.219], [9.18, 0.746, 0.373], [2.945, 0.125, 7.228], [7.164, 4.563, 7.69], [7.534, 0.742, 4.124], [2.256, 7.958, 6.509], [1.789, 6.364, 0.192], [1.628, 3.738, 6.619], [4.135, 0.96, 2.938], [9.179, 6.314, 2.786], [10.238, 3.072, 3.25], [9.093, 4.102, 0.228], [10.441, 8.945, 8.495], [5.358, 8.893, 4.896], [9.62, 1.832, 7.99], [3.648, 2.621, 8.989], [4.803, 3.381, 5.503]], "O": [[3.581, 6.62, 9.943], [1.04, 6.704, 2.054], [6.205, 6.225, 8.473], [8.721, 8.896, 7.305], [3.867, 2.846, 1.849], [3.804, 2.02, 4.493], [0.022, 10.269, 0.942], [9.13, 2.408, 1.532], [2.323, 2.551, 10.441], [4.106, 9.918, 3.719], [6.349, 8.023, 6.449], [1.714, 9.426, 8.061], [3.791, 9.225, 6.338], [2.667, 4.445, 8.403], [9.158, 8.177, 1.706], [6.762, 9.242, 3.4], [0.731, 2.606, 5.09], [9.465, 2.38, 9.917], [1.312, 9.181, 2.904], [9.908, 0.058, 9.121], [4.652, 4.238, 10.193], [4.922, 9.902, 0.901], [9.02, 9.594, 4.703], [7.291, 0.072, 0.102], [8.643, 8.195, 9.7], [7.306, 3.868, 9.727], [9.815, 4.636, 2.015], [2.136, 7.308, 4.621], [1.176, 2.821, 2.178], [4.824, 6.439, 1.432], [8.716, 4.393, 6.424], [8.806, 2.184, 4.242], [7.424, 5.978, 3.519], [5.147, 3.868, 7.718], [3.14, 4.414, 5.68], [3.738, 0.377, 9.19], [8.556, 10.666, 2.324], [2.672, 8.341, 0.628], [6.148, 0.936, 2.637], [0.289, 4.874, 10.434], [6.22, 5.052, 5.787], [0.017, 0.549, 3.686], [2.213, 2.02, 7.552], [8.908, 6.889, 5.71], [5.108, 7.057, 4.274], [8.953, 5.402, 8.795], [2.692, 4.8, 1.146], [6.632, 10.481, 5.678], [4.627, 1.503, 7.07], [0.028, 3.487, 7.991], [5.211, 8.648, 9.46], [7.695, 2.23, 7.679], [6.709, 8.161, 0.799], [8.362, 6.072, 0.725], [10.163, 0.739, 6.405], [10.351, 7.769, 3.845], [10.146, 5.031, 4.293], [2.643, 0.576, 1.593], [6.31, 3.781, 1.323], [5.129, 4.546, 3.625], [0.397, 5.603, 6.672], [0.162, 8.421, 6.462], [3.471, 6.671, 7.296], [6.435, 10.403, 8.293], [0.616, 7.133, 9.227], [5.481, 1.912, 10.033], [1.811, 0.113, 5.576], [6.481, 2.16, 5.322]], "Si": [[0.507, 0.959, 5.207], [8.218, 7.66, 0.444], [9.704, 5.461, 5.788], [2.376, 3.152, 1.2], [6.043, 5.77, 4.332], [1.201, 7.611, 3.383], [6.003, 3.379, 10.517], [9.363, 8.456, 5.84]], "Ti": [[10.002, 9.677, 3.019], [1.79, 9.876, 1.251], [6.646, 9.919, 1.749], [4.6, 7.911, 0.34], [5.399, 10.641, 9.846], [6.389, 1.092, 6.899], [4.687, 4.635, 1.778], [10.668, 5.312, 8.656], [4.245, 5.608, 8.483]]}}, "run_times": ["melt and quench on the learned potential PET-MAD-S 1.6 (with VASP's single points, to correct its pressure), 6 runs (99 to 102 atoms): 3,668 to 4,319 s each on 4 vCPUs (Intel Xeon).", "r²SCAN+rVV10 relaxation in VASP, 6 runs (99 to 102 atoms): 437 to 1,146 s each on 16 vCPUs (AMD EPYC, Intel Xeon).", "r²SCAN response to a field in VASP, 4 runs (99 to 102 atoms): 1,560 to 2,310 s each on 16 vCPUs (AMD EPYC).", "r²SCAN+rVV10 force constants in VASP, 4 runs (99 to 102 atoms): 487 to 1,506 s each on 16 vCPUs (AMD EPYC, Intel Xeon).", "r²SCAN+rVV10 elastic constants in VASP, 5 runs (99 to 102 atoms): 1,072 to 4,589 s each on 16 vCPUs (AMD EPYC, Intel Xeon).", "HSE06 levels in VASP, 4 runs (99 to 102 atoms): 273 to 326 s each on 16 vCPUs (AMD EPYC, Intel Xeon).", "r²SCAN optical spectrum in VASP, 4 runs (99 to 102 atoms): 690 to 848 s each on 16 vCPUs (AMD EPYC, Intel Xeon).", "r²SCAN+rVV10 elastic constants in VASP, with no result: 812 s on 16 vCPUs (AMD EPYC)."]}